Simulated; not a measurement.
{"formula": "MgCdSi2P4", "space_group": "I-4", "property": "shifts of the vibrations at Γ with pressure", "method": {"name": "harmonic modes at Γ, from force constants by perturbation theory in r²SCAN, in cells with 2% less and more volume, with the shape and atoms relaxed", "program": "The DFT code, with our own scripts for the modes and their slopes", "known_error": "In our tests on 14 insulators without moments, half of 62 measured slopes, all under 10 cm⁻¹ per GPa, were met within 0.4, and nine in ten within 1.1."}, "notes": ["A Grüneisen parameter is −d ln ν/d ln V, and a slope is that times the frequency over the bulk modulus, both at zero pressure and 0 K.", "In our tests, two codes' Grüneisen parameters differed by up to 0.15 for lines above 170 cm⁻¹, and mostly by up to 0.4 for those from 90 to 150, and none under 90 was compared. For a line near 90 cm⁻¹ that pressure softens fast, they were −5.9 and −4.4.", "Polar modes are taken at their transverse frequencies.", "The remaining notes are on the crystal's structure and ground state.", "The gap in r²SCAN is typically 20 to 30% too narrow, by our tests."], "structure": {"cell": {"a": 5.702, "c": 10.355}, "sites": [["Mg", "2a", 0, 0, 0], ["Cd", "2c", 0, 0.5, 0.25], ["Si", "2b", 0, 0, 0.5], ["Si", "2d", 0, 0.5, 0.75], ["P", "8g", 0.2056, 0.253, 0.6231]], "relaxed_in": "r²SCAN", "starting_structure": "a calculated one from the Open Quantum Materials Database"}, "values": {"highest_mode_slope_cm-1_per_GPa": 8.0, "highest_mode_gruneisen_parameter": 1.35, "least_gruneisen_parameter_of_modes_from_50_cm-1": -0.9, "modes": [{"frequency_cm-1": 92, "symmetry": "E", "allowed_in": "Raman and infrared", "gruneisen_parameter": -0.9, "slope_cm-1_per_GPa": -1.1, "kinetic_energy_and_motion": "Cd 44%, P 32%, Mg 15%"}, {"frequency_cm-1": 101, "symmetry": "B", "allowed_in": "Raman and infrared", "gruneisen_parameter": 0.5, "slope_cm-1_per_GPa": 0.6, "kinetic_energy_and_motion": "Cd 58%, P 20%, Si 19%"}, {"frequency_cm-1": 172, "symmetry": "B", "allowed_in": "Raman and infrared", "gruneisen_parameter": -0.21, "slope_cm-1_per_GPa": -0.5, "kinetic_energy_and_motion": "Mg 54%, P 26%, Si 20%"}, {"frequency_cm-1": 189, "symmetry": "E", "allowed_in": "Raman and infrared", "gruneisen_parameter": 0.13, "slope_cm-1_per_GPa": 0.3, "kinetic_energy_and_motion": "P 45%, Si 29%, Mg 17%"}, {"frequency_cm-1": 258, "symmetry": "E", "allowed_in": "Raman and infrared", "gruneisen_parameter": 0.81, "slope_cm-1_per_GPa": 2.6, "kinetic_energy_and_motion": "P 63%, Si 23%"}, {"frequency_cm-1": 288, "symmetry": "A", "allowed_in": "Raman", "gruneisen_parameter": 0.93, "slope_cm-1_per_GPa": 3.3, "kinetic_energy_and_motion": "P 100%"}, {"frequency_cm-1": 301, "symmetry": "B", "allowed_in": "Raman and infrared", "gruneisen_parameter": 0.73, "slope_cm-1_per_GPa": 2.7, "kinetic_energy_and_motion": "P 78%"}, {"frequency_cm-1": 324, "symmetry": "A", "allowed_in": "Raman", "gruneisen_parameter": 1.22, "slope_cm-1_per_GPa": 4.9, "kinetic_energy_and_motion": "P 100%"}, {"frequency_cm-1": 337, "symmetry": "E", "allowed_in": "Raman and infrared", "gruneisen_parameter": 1.65, "slope_cm-1_per_GPa": 6.9, "kinetic_energy_and_motion": "Mg 57%, P 35%"}, {"frequency_cm-1": 357, "symmetry": "B", "allowed_in": "Raman and infrared", "gruneisen_parameter": 0.9, "slope_cm-1_per_GPa": 4.0, "kinetic_energy_and_motion": "P 45%, Mg 32%, Si 22%"}, {"frequency_cm-1": 381, "symmetry": "A", "allowed_in": "Raman", "gruneisen_parameter": 1.29, "slope_cm-1_per_GPa": 6.1, "kinetic_energy_and_motion": "P 100%; stretches Si–P"}, {"frequency_cm-1": 443, "symmetry": "B", "allowed_in": "Raman and infrared", "gruneisen_parameter": 1.33, "slope_cm-1_per_GPa": 7.3, "kinetic_energy_and_motion": "Si 63%, P 37%; stretches Si–P"}, {"frequency_cm-1": 453, "symmetry": "E", "allowed_in": "Raman and infrared", "gruneisen_parameter": 1.4, "slope_cm-1_per_GPa": 7.8, "kinetic_energy_and_motion": "Si 58%, P 41%; stretches Si–P"}, {"frequency_cm-1": 476, "symmetry": "B", "allowed_in": "Raman and infrared", "gruneisen_parameter": 1.42, "slope_cm-1_per_GPa": 8.4, "kinetic_energy_and_motion": "P 55%, Si 45%; stretches Si–P"}, {"frequency_cm-1": 480, "symmetry": "E", "allowed_in": "Raman and infrared", "gruneisen_parameter": 1.35, "slope_cm-1_per_GPa": 8.0, "kinetic_energy_and_motion": "Si 54%, P 45%; stretches Si–P"}], "bulk_modulus_GPa": 81, "percent_change_of_axes_for_1_percent_of_volume": {"a": 0.29, "c": 0.43}}, "ground_state": {"method": "r²SCAN", "program": "dft", "energy_above_hull_meV_per_atom": 0, "magnetic_order": "none"}, "notes_on_the_results": {"notes": ["A separate calculation of its harmonic spectrum, by frozen waves, found no imaginary mode at its own wavevectors."]}, "run_times": {"this_property": ["r²SCAN relaxation in a fixed cell, 3 runs (8 atoms, 245 k-points): from 17 s to 29 s (both of those: 3 steps) on 4 vCPUs (Intel Xeon), summing to 64 s.", "r²SCAN relaxation in a fixed cell, 4 runs (8 atoms, 245 k-points): from 6 s to 8 s (both of those: 1 step) on 16 vCPUs, summing to 29 s.", "r²SCAN DFPT Γ-point phonons with their ground state, 3 runs (8 atoms, 5×5×5 k-mesh): 12 to 18 s each on 16 vCPUs (AMD EPYC), summing to 47 s.", "Together these used 25 vCPU-minutes."]}}